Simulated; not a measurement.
{"material": "amorphous Hf₀.₈Al₀.₂O₁.₉ on SiGe₃", "family": "amorphous insulators on silicon, germanium and other cubic channels", "design": {"channel": "SiGe3", "host": "Hf", "guest": "Al", "share": 0.2, "nitrogen": 0}, "what": "one cell of amorphous Hf₀.₈Al₀.₂O₁.₉", "formula": "Al8Hf32O76", "method": "Quenched from the melt with the learned potential PET-MAD, which also gave the vibrations, and relaxed with its cell in r²SCAN (our DFT code). The gap with vibrations is from one snapshot, so its difference from the gap at rest is noisy. A gap is at Γ. It passes over one filled level for every 20 anions, and up to as many empty ones that are spread over fewer than ten atoms. The optical permittivity is from r²SCAN in VASP.", "check_against_measurements": {"summary": "This method failed its check, against internal photoemission from one group on 12 channels and photoemission from seven groups on silicon. Between channels, a change in the insulator's conduction edge over the channel's valence edge was 0.68 eV off (root mean square), where 0.5 was allowed and predicting no change gives 0.70. A change of insulator was 0.69 eV off for electrons, against 0.64, and 0.87 for holes, against 0.92. Without silica, both were about twice as far off as predicting no change. Against internal photoemission, the conduction edges of insulators other than silica lay 0.5 eV too low on silicon, on average, and 0.5 eV too high on germanium. Barriers for holes were 0.7 eV too high on average, and Al₂O₃'s and HfO₂'s on silicon 0.9 to 2.3 eV too high. Nine of the alloy channels weren't compared, SiGe among them. The channel's gap, which the barrier for electrons subtracts, is unchecked, as are the density, the permittivity and the bonds.", "properties": {}}, "caveats": ["By our own rule, a cell is partly crystallised if its cations' strongest Bragg peak is over half a perfect crystal's. Glassy ones have 0.15 to 0.4 of it, and some lie between.", "The hybrid's gaps of these glasses can miss those of real films by about 2 eV either way. Silica's is 9.9 eV against a measured 8.9 (Afanas'ev and Stesmans, 2000)."], "quench_ps": 13.8, "partly_crystallised": false, "density_g_cm3": 7.706, "optical_permittivity_zz": 3.814, "gap_ev": {"r2scan": 4.572, "hse06": 5.661, "dielectric_dependent_pbe0": 6.54, "dielectric_dependent_pbe0_with_vibrations": 6.411}, "cations": {"Al": {"anions_around": 4.0, "median_bond_angstrom": 1.783}, "Hf": {"anions_around": 6.156, "median_bond_angstrom": 2.097}}, "largest_force_left_ev_angstrom": 0.04, "structure_from_learned_potential": {"lattice_angstrom": [[11.543, 0.0, 0.0], [0.0, 11.543, 0.0], [0.0, 0.0, 11.543]], "sites_fractional": [["O", 0.6176, 0.1752, 0.3747], ["O", 0.8374, 0.0589, 0.441], ["O", 0.9571, 0.6347, 0.5778], ["O", 0.2634, 0.3309, 0.5524], ["Hf", 0.3152, 0.4878, 0.4803], ["Hf", 0.1702, 0.937, 0.5216], ["Al", 0.6304, 0.6424, 0.9143], ["Hf", 0.8222, 0.2771, 0.1111], ["O", 0.2165, 0.5628, 0.0105], ["O", 0.9041, 0.4398, 0.1598], ["O", 0.9949, 0.9082, 0.4807], ["Hf", 0.5058, 0.8924, 0.9136], ["O", 0.8452, 0.4313, 0.6891], ["O", 0.12, 0.4702, 0.217], ["Al", 0.7673, 0.152, 0.3431], ["Hf", 0.8792, 0.9093, 0.3426], ["Al", 0.696, 0.6835, 0.4464], ["O", 0.0713, 0.3265, 0.7838], ["O", 0.3103, 0.3764, 0.8276], ["Hf", 0.0743, 0.1657, 0.7361], ["O", 0.6245, 0.8835, 0.1734], ["Hf", 0.2086, 0.9821, 0.9714], ["O", 0.47, 0.7915, 0.0525], ["Hf", 0.3226, 0.2375, 0.9463], ["O", 0.0267, 0.6685, 0.3362], ["O", 0.8015, 0.9329, 0.6958], ["Hf", 0.4874, 0.5772, 0.2799], ["O", 0.6484, 0.6669, 0.295], ["O", 0.3987, 0.5781, 0.1285], ["O", 0.4622, 0.9434, 0.3784], ["O", 0.2337, 0.8119, 0.4131], ["O", 0.3446, 0.4511, 0.3066], ["O", 0.6983, 0.6491, 0.0577], ["Hf", 0.3826, 0.6167, 0.7659], ["O", 0.7597, 0.584, 0.8636], ["O", 0.385, 0.4924, 0.6448], ["O", 0.7705, 0.1665, 0.7633], ["O", 0.2898, 0.8964, 0.1151], ["O", 0.4283, 0.1965, 0.8005], ["Hf", 0.5005, 0.0813, 0.4703], ["Hf", 0.6395, 0.8396, 0.6686], ["Hf", 0.3527, 0.0371, 0.7347], ["O", 0.4248, 0.7491, 0.2854], ["Hf", 0.782, 0.0846, 0.6026], ["O", 0.9397, 0.1876, 0.6273], ["O", 0.9819, 0.4405, 0.4302], ["O", 0.8108, 0.7896, 0.4479], ["O", 0.9788, 0.5253, 0.8849], ["Hf", 0.6698, 0.0461, 0.1102], ["O", 0.1799, 0.043, 0.3692], ["Hf", 0.2758, 0.4466, 0.1349], ["Hf", 0.5016, 0.2503, 0.2298], ["Hf", 0.8258, 0.0303, 0.8766], ["O", 0.9658, 0.6577, 0.0865], ["O", 0.1258, 0.8119, 0.9702], ["O", 0.5235, 0.3441, 0.5512], ["O", 0.199, 0.5974, 0.7754], ["O", 0.8111, 0.1268, 0.0179], ["Hf", 0.8529, 0.5352, 0.0098], ["Al", 0.0338, 0.5761, 0.4628], ["O", 0.4099, 0.7302, 0.6439], ["Hf", 0.975, 0.8399, 0.0752], ["O", 0.7881, 0.3785, 0.9836], ["Hf", 0.3999, 0.3174, 0.6726], ["O", 0.8574, 0.8859, 0.9688], ["O", 0.7435, 0.2561, 0.5552], ["O", 0.3832, 0.0173, 0.9267], ["O", 0.5059, 0.5705, 0.8734], ["Hf", 0.1155, 0.0981, 0.2015], ["O", 0.0571, 0.0022, 0.0643], ["O", 0.1725, 0.1021, 0.5992], ["O", 0.4388, 0.6072, 0.444], ["Hf", 0.926, 0.8018, 0.61], ["Hf", 0.4103, 0.7874, 0.4755], ["O", 0.193, 0.3445, 0.0106], ["O", 0.2395, 0.127, 0.0869], ["Al", 0.8335, 0.2882, 0.6805], ["O", 0.1102, 0.8169, 0.6323], ["O", 0.6122, 0.7741, 0.8338], ["O", 0.6428, 0.992, 0.9455], ["O", 0.8194, 0.2897, 0.3109], ["Hf", 0.147, 0.4536, 0.874], ["Al", 0.0582, 0.6061, 0.1941], ["Hf", 0.8772, 0.5854, 0.7392], ["Al", 0.1308, 0.7837, 0.3078], ["Hf", 0.9983, 0.3561, 0.2889], ["Hf", 0.1454, 0.7662, 0.7971], ["O", 0.6993, 0.5357, 0.4798], ["O", 0.8392, 0.8098, 0.2008], ["O", 0.6258, 0.0113, 0.5709], ["O", 0.9858, 0.0534, 0.827], ["Hf", 0.3022, 0.7174, 0.0535], ["O", 0.9703, 0.7439, 0.7785], ["O", 0.1448, 0.2564, 0.3212], ["Hf", 0.2418, 0.1915, 0.4472], ["O", 0.5015, 0.0731, 0.1667], ["O", 0.038, 0.8991, 0.2534], ["O", 0.3418, 0.9388, 0.5693], ["O", 0.4018, 0.3133, 0.0999], ["O", 0.181, 0.5774, 0.4909], ["Al", 0.7013, 0.7486, 0.1749], ["O", 0.3923, 0.1507, 0.5896], ["O", 0.7655, 0.7146, 0.6602], ["O", 0.2131, 0.1365, 0.8522], ["O", 0.4967, 0.9386, 0.7426], ["Hf", 0.4472, 0.9006, 0.2025], ["O", 0.9836, 0.2081, 0.1742], ["O", 0.3923, 0.1883, 0.3595], ["Hf", 0.6588, 0.3763, 0.4544], ["O", 0.329, 0.7517, 0.8815], ["O", 0.5696, 0.4042, 0.2984], ["O", 0.5893, 0.7777, 0.5124], ["O", 0.1763, 0.7071, 0.1853], ["O", 0.6571, 0.2249, 0.1476], ["O", 0.7915, 0.0408, 0.2388], ["O", 0.2187, 0.9308, 0.7927]]}, "structure_after_r2scan": {"lattice_angstrom": [[11.573, 0.029, 0.006], [0.029, 11.639, 0.123], [0.006, 0.123, 11.429]], "sites_fractional": [["O", 0.6147, 0.1706, 0.3782], ["O", 0.8442, 0.0642, 0.4396], ["O", 0.956, 0.6354, 0.5763], ["O", 0.2689, 0.3275, 0.5516], ["Hf", 0.313, 0.4875, 0.4815], ["Hf", 0.1718, 0.9378, 0.5216], ["Al", 0.6305, 0.645, 0.9131], ["Hf", 0.821, 0.2797, 0.1131], ["O", 0.2104, 0.5609, 0.0156], ["O", 0.9113, 0.4379, 0.157], ["O", 0.997, 0.9063, 0.479], ["Hf", 0.5177, 0.899, 0.9132], ["O", 0.8478, 0.4305, 0.6894], ["O", 0.1211, 0.4713, 0.2231], ["Al", 0.7636, 0.1529, 0.3427], ["Hf", 0.8779, 0.9119, 0.3435], ["Al", 0.6924, 0.687, 0.4497], ["O", 0.0711, 0.3256, 0.7866], ["O", 0.3093, 0.3763, 0.8299], ["Hf", 0.0791, 0.1685, 0.7362], ["O", 0.6222, 0.8843, 0.1561], ["Hf", 0.207, 0.9815, 0.9696], ["O", 0.4656, 0.7922, 0.0442], ["Hf", 0.3223, 0.2387, 0.95], ["O", 0.0229, 0.6655, 0.3357], ["O", 0.8102, 0.9362, 0.6958], ["Hf", 0.4875, 0.5762, 0.2787], ["O", 0.6445, 0.6741, 0.2967], ["O", 0.398, 0.5744, 0.1272], ["O", 0.4702, 0.9346, 0.3713], ["O", 0.2311, 0.8116, 0.4139], ["O", 0.3474, 0.4478, 0.3091], ["O", 0.697, 0.6514, 0.0587], ["Hf", 0.3741, 0.6128, 0.7633], ["O", 0.7587, 0.585, 0.8633], ["O", 0.3842, 0.4893, 0.6449], ["O", 0.7775, 0.1689, 0.7603], ["O", 0.2874, 0.8942, 0.1136], ["O", 0.4305, 0.196, 0.807], ["Hf", 0.4964, 0.0684, 0.4715], ["Hf", 0.6489, 0.8436, 0.6689], ["Hf", 0.3545, 0.0381, 0.7372], ["O", 0.4201, 0.7466, 0.2766], ["Hf", 0.7849, 0.0872, 0.6002], ["O", 0.947, 0.1881, 0.6236], ["O", 0.9774, 0.4361, 0.4318], ["O", 0.8031, 0.797, 0.4506], ["O", 0.9755, 0.5202, 0.8891], ["Hf", 0.6691, 0.0508, 0.1072], ["O", 0.1768, 0.0448, 0.3699], ["Hf", 0.275, 0.4439, 0.1383], ["Hf", 0.5034, 0.2489, 0.233], ["Hf", 0.8314, 0.0369, 0.8782], ["O", 0.9627, 0.6594, 0.0874], ["O", 0.1212, 0.8158, 0.9687], ["O", 0.5293, 0.3495, 0.5542], ["O", 0.1912, 0.5919, 0.7741], ["O", 0.8138, 0.1323, 0.0191], ["Hf", 0.8499, 0.5379, 0.0134], ["Al", 0.0288, 0.5709, 0.4625], ["O", 0.377, 0.7277, 0.6369], ["Hf", 0.9747, 0.8408, 0.0771], ["O", 0.7751, 0.3867, 0.9926], ["Hf", 0.4059, 0.3162, 0.6742], ["O", 0.857, 0.8908, 0.9706], ["O", 0.7494, 0.2581, 0.5511], ["O", 0.3842, 0.0086, 0.9258], ["O", 0.5062, 0.5795, 0.8667], ["Hf", 0.1149, 0.0974, 0.2009], ["O", 0.0569, 0.0026, 0.0664], ["O", 0.1791, 0.1001, 0.6013], ["O", 0.4356, 0.6069, 0.4416], ["Hf", 0.9287, 0.8011, 0.612], ["Hf", 0.407, 0.7844, 0.4706], ["O", 0.1917, 0.343, 0.016], ["O", 0.2399, 0.1251, 0.0858], ["Al", 0.8418, 0.2889, 0.6748], ["O", 0.1096, 0.8206, 0.635], ["O", 0.6213, 0.7797, 0.8358], ["O", 0.6474, 0.0055, 0.9377], ["O", 0.8164, 0.2901, 0.3083], ["Hf", 0.1439, 0.4523, 0.8772], ["Al", 0.0584, 0.6053, 0.1929], ["Hf", 0.8779, 0.5829, 0.7403], ["Al", 0.1265, 0.7802, 0.3108], ["Hf", 0.0005, 0.3543, 0.2902], ["Hf", 0.1469, 0.7641, 0.7985], ["O", 0.6996, 0.539, 0.4793], ["O", 0.8367, 0.8125, 0.2028], ["O", 0.6319, 0.0087, 0.5689], ["O", 0.9929, 0.0584, 0.8326], ["Hf", 0.3013, 0.7146, 0.0553], ["O", 0.9719, 0.738, 0.78], ["O", 0.1499, 0.2588, 0.3205], ["Hf", 0.2445, 0.1906, 0.4476], ["O", 0.5013, 0.0742, 0.1637], ["O", 0.0359, 0.8961, 0.2546], ["O", 0.3494, 0.948, 0.5559], ["O", 0.4016, 0.3118, 0.1024], ["O", 0.1759, 0.5712, 0.4894], ["Al", 0.701, 0.7521, 0.1732], ["O", 0.4016, 0.1516, 0.5937], ["O", 0.7689, 0.7167, 0.6619], ["O", 0.2185, 0.1351, 0.8513], ["O", 0.4968, 0.9345, 0.7398], ["Hf", 0.4463, 0.9, 0.1953], ["O", 0.9837, 0.2073, 0.1786], ["O", 0.3932, 0.1797, 0.3597], ["Hf", 0.6624, 0.3805, 0.4541], ["O", 0.3154, 0.7382, 0.8812], ["O", 0.5716, 0.4049, 0.2979], ["O", 0.5829, 0.7715, 0.5237], ["O", 0.1735, 0.7075, 0.1865], ["O", 0.6574, 0.225, 0.1503], ["O", 0.7832, 0.0391, 0.2419], ["O", 0.2223, 0.9295, 0.791]]}, "run_times": ["r²SCAN and HSE06 on the channel's crystal in our DFT code (8 atoms): 227 s on 16 vCPUs (AMD EPYC).", "melt, quench and vibrations of the glass with PET-MAD, 6 runs (116 atoms): 1,861 to 2,797 s each on 4 vCPUs (AMD EPYC).", "r²SCAN relaxation of the glass in our DFT code, 6 runs (116 atoms): 190 to 754 s each on 16 vCPUs (AMD EPYC, Intel Xeon).", "levels of the glass in our DFT code, once with HSE06 and twice with dielectric-dependent PBE0, 6 runs (116 atoms): 586 to 992 s each on 16 vCPUs (AMD EPYC, Intel Xeon).", "melt and quench of the insulator on the channel with PET-MAD, 10 runs (220 atoms): 720 to 1,123 s each on 16 vCPUs (AMD EPYC, Intel Xeon).", "r²SCAN relaxation of the stack in our DFT code, 10 runs (220 atoms): 225 to 613 s each on 16 vCPUs (Intel Xeon)."]}